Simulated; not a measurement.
{"material": "amorphous Ti₀.₉Y₀.₁O₁.₉₅ on GaN", "family": "amorphous insulators on GaN and silicon carbide", "design": {"channel": "GaN", "host": "Ti", "guest": "Y", "share": 0.1, "nitrogen": 0}, "what": "one periodic stack of amorphous Ti₀.₉Y₀.₁O₁.₉₅ and GaN(0001), with two interfaces", "formula": "Ga120Ti33Y4H18N120O81", "method": "Quenched from the melt with the learned potential PET-MAD, and partly relaxed in r²SCAN with the channel's inner planes held. The barriers use this stack's line-up, HSE06 edges for the channel, and dielectric-dependent PBE0 edges for the vibrating glass. The channel is two mirrored halves, whose backs are capped with hydrogen and face each other across a gap.", "check_against_measurements": {"summary": "Barriers for holes were compared with 18 photoemission values from three groups, mostly of simple oxides on GaN. A change of insulator within one group's values was 0.63 eV off, against 1.03 eV for predicting no change, but among the metal oxides alone it was hardly better than predicting no change. Barriers for electrons failed the same check (1.6 eV off, no better than no change), and oxynitrides, the interface's own dipole and the other properties are unchecked.", "properties": {"barrier for holes": {"bar": "missed, with an error in a change of 0.63 eV, where 0.5 was allowed and predicting no change gives 1.03", "least_change_taken_as_resolved": "0.65 eV"}}, "failed": {"barrier for electrons": "an error in a change of 1.63 eV, against a bar of 0.50 and 1.60 for predicting no change"}}, "known_limit": "Against 12 measured cases on GaN and SiC, ten of this method's conduction edges were within about 0.8 eV, as often high as low. MgO's was about 3 eV too low, and that of an oxide of Al and Ti 1.5 eV too high. So a change in the barrier for electrons between insulators was no better than predicting none.", "caveats": ["By our own rule, a cell is partly crystallised if its cations' strongest Bragg peak is over half a perfect crystal's. Glassy ones have 0.15 to 0.4 of it, and some lie between.", "The hybrid's gaps of these glasses can miss those of real films by about 2 eV either way. Silica's is 9.9 eV against a measured 8.9 (Afanas'ev and Stesmans, 2000), and MgO's barriers on GaN are 2.3 eV for holes and 0.1 for electrons, against a measured 1.2 and 2.8 (Supardan and colleagues, 2019)."], "against_photoemission": "This very pair wasn't compared. In the check's TiO₂ on GaN, the insulator's conduction edge over the channel's valence edge is 0.53 eV above one group's measured value, and the barrier for holes is 0.34 eV above one group's measured value. This design may miss by another amount.", "quench_ps": 13.8, "partly_crystallised": false, "strongest_bragg_peak_of_the_cations": 0.219, "barriers_ev": {"electrons": 0.795, "holes": 0.71}, "r2scan_gap_at_one_k_point_ev": 2.383, "largest_force_left_ev_angstrom": 0.085, "structure_from_learned_potential": {"lattice_angstrom": [[9.567, 5.524, 0.0], [-9.567, 5.524, 0.0], [0.0, 0.0, 45.491]], "sites_fractional": [["Ga", 0.0037, 0.5066, 0.618], ["Ga", 0.168, 0.8392, 0.6151], ["Ga", 0.9959, 0.0002, 0.6176], ["Ga", 0.1673, 0.34, 0.6176], ["Ga", 0.3356, 0.6697, 0.6158], ["Ga", 0.3345, 0.1715, 0.6171], ["Ga", 0.5003, 0.5032, 0.6173], ["Ga", 0.6667, 0.8352, 0.6167], ["Ga", 0.5019, 0.0046, 0.6166], ["Ga", 0.666, 0.3386, 0.6133], ["Ga", 0.8369, 0.6709, 0.6162], ["Ga", 0.833, 0.1722, 0.6136], ["N", 0.1696, 0.6717, 0.6024], ["N", 0.3358, 0.0057, 0.603], ["N", 0.1644, 0.1695, 0.6045], ["N", 0.3344, 0.5015, 0.6024], ["N", 0.5015, 0.8376, 0.6029], ["N", 0.4983, 0.3379, 0.6017], ["N", 0.6678, 0.6679, 0.6027], ["N", 0.831, 0.0026, 0.6023], ["N", 0.6652, 0.1703, 0.6009], ["N", 0.8376, 0.5047, 0.6027], ["N", 0.0011, 0.8387, 0.6018], ["N", 0.0024, 0.3406, 0.6023], ["Ga", 0.1669, 0.6669, 0.5597], ["Ga", 0.334, 0.0011, 0.5598], ["Ga", 0.1661, 0.167, 0.5606], ["Ga", 0.3336, 0.4996, 0.5597], ["Ga", 0.5004, 0.834, 0.5598], ["Ga", 0.4992, 0.3341, 0.5593], ["Ga", 0.6666, 0.6663, 0.5599], ["Ga", 0.8331, 0.9997, 0.5595], ["Ga", 0.6661, 0.1666, 0.5588], ["Ga", 0.8349, 0.5011, 0.5596], ["Ga", 0.0, 0.8343, 0.5594], ["Ga", 0.0011, 0.3351, 0.5596], ["N", 0.0, 0.5, 0.5456], ["N", 0.1667, 0.8333, 0.5456], ["N", 0.0, 0.0, 0.5456], ["N", 0.1667, 0.3333, 0.5456], ["N", 0.3333, 0.6667, 0.5456], ["N", 0.3333, 0.1667, 0.5456], ["N", 0.5, 0.5, 0.5456], ["N", 0.6667, 0.8333, 0.5456], ["N", 0.5, 0.0, 0.5456], ["N", 0.6667, 0.3333, 0.5456], ["N", 0.8333, 0.6667, 0.5456], ["N", 0.8333, 0.1667, 0.5456], ["Ga", 0.0, 0.5, 0.5026], ["Ga", 0.1667, 0.8333, 0.5026], ["Ga", 0.0, 0.0, 0.5026], ["Ga", 0.1667, 0.3333, 0.5026], ["Ga", 0.3333, 0.6667, 0.5026], ["Ga", 0.3333, 0.1667, 0.5026], ["Ga", 0.5, 0.5, 0.5026], ["Ga", 0.6667, 0.8333, 0.5026], ["Ga", 0.5, 0.0, 0.5026], ["Ga", 0.6667, 0.3333, 0.5026], ["Ga", 0.8333, 0.6667, 0.5026], ["Ga", 0.8333, 0.1667, 0.5026], ["N", 0.1667, 0.6667, 0.4885], ["N", 0.3333, 1.0, 0.4885], ["N", 0.1667, 0.1667, 0.4885], ["N", 0.3333, 0.5, 0.4885], ["N", 0.5, 0.8333, 0.4885], ["N", 0.5, 0.3333, 0.4885], ["N", 0.6667, 0.6667, 0.4885], ["N", 0.8333, 1.0, 0.4885], ["N", 0.6667, 0.1667, 0.4885], ["N", 0.8333, 0.5, 0.4885], ["N", 0.0, 0.8333, 0.4885], ["N", 1.0, 0.3333, 0.4885], ["Ga", 0.1667, 0.6667, 0.4455], ["Ga", 0.3333, 1.0, 0.4455], ["Ga", 0.1667, 0.1667, 0.4455], ["Ga", 0.3333, 0.5, 0.4455], ["Ga", 0.5, 0.8333, 0.4455], ["Ga", 0.5, 0.3333, 0.4455], ["Ga", 0.6667, 0.6667, 0.4455], ["Ga", 0.8333, 1.0, 0.4455], ["Ga", 0.6667, 0.1667, 0.4455], ["Ga", 0.8333, 0.5, 0.4455], ["Ga", 0.0, 0.8333, 0.4455], ["Ga", 1.0, 0.3333, 0.4455], ["N", 0.0, 0.5, 0.4314], ["N", 0.1667, 0.8333, 0.4314], ["N", 0.0, 0.0, 0.4314], ["N", 0.1667, 0.3333, 0.4314], ["N", 0.3333, 0.6667, 0.4314], ["N", 0.3333, 0.1667, 0.4314], ["N", 0.5, 0.5, 0.4314], ["N", 0.6667, 0.8333, 0.4314], ["N", 0.5, 0.0, 0.4314], ["N", 0.6667, 0.3333, 0.4314], ["N", 0.8333, 0.6667, 0.4314], ["N", 0.8333, 0.1667, 0.4314], ["Ga", 0.0, 0.5, 0.3884], ["Ga", 0.1667, 0.8333, 0.3884], ["Ga", 0.0, 0.0, 0.3884], ["Ga", 0.1667, 0.3333, 0.3884], ["Ga", 0.3333, 0.6667, 0.3884], ["Ga", 0.3333, 0.1667, 0.3884], ["Ga", 0.5, 0.5, 0.3884], ["Ga", 0.6667, 0.8333, 0.3884], ["Ga", 0.5, 0.0, 0.3884], ["Ga", 0.6667, 0.3333, 0.3884], ["Ga", 0.8333, 0.6667, 0.3884], ["Ga", 0.8333, 0.1667, 0.3884], ["N", 0.1667, 0.6667, 0.3743], ["N", 0.3333, 1.0, 0.3743], ["N", 0.1667, 0.1667, 0.3743], ["N", 0.3333, 0.5, 0.3743], ["N", 0.5, 0.8333, 0.3743], ["N", 0.5, 0.3333, 0.3743], ["N", 0.6667, 0.6667, 0.3743], ["N", 0.8333, 1.0, 0.3743], ["N", 0.6667, 0.1667, 0.3743], ["N", 0.8333, 0.5, 0.3743], ["N", 0.0, 0.8333, 0.3743], ["N", 1.0, 0.3333, 0.3743], ["H", 0.3333, 1.0, 0.3519], ["H", 0.1667, 0.1667, 0.3519], ["H", 0.3333, 0.5, 0.3519], ["H", 0.5, 0.8333, 0.3519], ["H", 0.6667, 0.6667, 0.3519], ["H", 0.6667, 0.1667, 0.3519], ["H", 0.8333, 0.5, 0.3519], ["H", 0.0, 0.8333, 0.3519], ["H", 1.0, 0.3333, 0.3519], ["Ga", 0.9965, 0.5028, 0.0014], ["Ga", 0.1607, 0.8311, 0.0037], ["Ga", 0.0013, 0.0023, 0.9992], ["Ga", 0.1633, 0.3338, 0.001], ["Ga", 0.3257, 0.6672, 1.0], ["Ga", 0.3325, 0.1667, 0.0024], ["Ga", 0.4928, 0.502, 0.0001], ["Ga", 0.6643, 0.8327, 0.9988], ["Ga", 0.5013, 0.0039, 0.9988], ["Ga", 0.6676, 0.3343, 0.0006], ["Ga", 0.8245, 0.665, 0.9986], ["Ga", 0.8311, 0.1667, 0.0003], ["N", 0.1623, 0.6663, 0.016], ["N", 0.3332, 0.9982, 0.015], ["N", 0.1657, 0.1683, 0.015], ["N", 0.3275, 0.5015, 0.0147], ["N", 0.4971, 0.8337, 0.0125], ["N", 0.5001, 0.3367, 0.0133], ["N", 0.6613, 0.6657, 0.0142], ["N", 0.8323, 0.9993, 0.0133], ["N", 0.6666, 0.1681, 0.0148], ["N", 0.8297, 0.5031, 0.0147], ["N", 0.9909, 0.8316, 0.0139], ["N", 0.9964, 0.3351, 0.0142], ["Ga", 0.1665, 0.6661, 0.058], ["Ga", 0.3344, 0.9998, 0.0575], ["Ga", 0.1661, 0.1667, 0.0574], ["Ga", 0.3328, 0.5003, 0.0572], ["Ga", 0.4998, 0.8335, 0.0562], ["Ga", 0.5007, 0.3345, 0.0568], ["Ga", 0.6664, 0.6667, 0.0568], ["Ga", 0.8332, 0.9995, 0.0565], ["Ga", 0.6669, 0.1668, 0.0572], ["Ga", 0.8329, 0.5009, 0.0571], ["Ga", 0.9976, 0.8329, 0.057], ["Ga", 0.9995, 0.3336, 0.0571], ["N", 0.0, 0.5, 0.0712], ["N", 0.1667, 0.8333, 0.0712], ["N", 0.0, 0.0, 0.0712], ["N", 0.1667, 0.3333, 0.0712], ["N", 0.3333, 0.6667, 0.0712], ["N", 0.3333, 0.1667, 0.0712], ["N", 0.5, 0.5, 0.0712], ["N", 0.6667, 0.8333, 0.0712], ["N", 0.5, 0.0, 0.0712], ["N", 0.6667, 0.3333, 0.0712], ["N", 0.8333, 0.6667, 0.0712], ["N", 0.8333, 0.1667, 0.0712], ["Ga", 0.0, 0.5, 0.1142], ["Ga", 0.1667, 0.8333, 0.1142], ["Ga", 0.0, 0.0, 0.1142], ["Ga", 0.1667, 0.3333, 0.1142], ["Ga", 0.3333, 0.6667, 0.1142], ["Ga", 0.3333, 0.1667, 0.1142], ["Ga", 0.5, 0.5, 0.1142], ["Ga", 0.6667, 0.8333, 0.1142], ["Ga", 0.5, 0.0, 0.1142], ["Ga", 0.6667, 0.3333, 0.1142], ["Ga", 0.8333, 0.6667, 0.1142], ["Ga", 0.8333, 0.1667, 0.1142], ["N", 0.1667, 0.6667, 0.1283], ["N", 0.3333, 1.0, 0.1283], ["N", 0.1667, 0.1667, 0.1283], ["N", 0.3333, 0.5, 0.1283], ["N", 0.5, 0.8333, 0.1283], ["N", 0.5, 0.3333, 0.1283], ["N", 0.6667, 0.6667, 0.1283], ["N", 0.8333, 1.0, 0.1283], ["N", 0.6667, 0.1667, 0.1283], ["N", 0.8333, 0.5, 0.1283], ["N", 0.0, 0.8333, 0.1283], ["N", 1.0, 0.3333, 0.1283], ["Ga", 0.1667, 0.6667, 0.1713], ["Ga", 0.3333, 1.0, 0.1713], ["Ga", 0.1667, 0.1667, 0.1713], ["Ga", 0.3333, 0.5, 0.1713], ["Ga", 0.5, 0.8333, 0.1713], ["Ga", 0.5, 0.3333, 0.1713], ["Ga", 0.6667, 0.6667, 0.1713], ["Ga", 0.8333, 1.0, 0.1713], ["Ga", 0.6667, 0.1667, 0.1713], ["Ga", 0.8333, 0.5, 0.1713], ["Ga", 0.0, 0.8333, 0.1713], ["Ga", 1.0, 0.3333, 0.1713], ["N", 0.0, 0.5, 0.1853], ["N", 0.1667, 0.8333, 0.1853], ["N", 0.0, 0.0, 0.1853], ["N", 0.1667, 0.3333, 0.1853], ["N", 0.3333, 0.6667, 0.1853], ["N", 0.3333, 0.1667, 0.1853], ["N", 0.5, 0.5, 0.1853], ["N", 0.6667, 0.8333, 0.1853], ["N", 0.5, 0.0, 0.1853], ["N", 0.6667, 0.3333, 0.1853], ["N", 0.8333, 0.6667, 0.1853], ["N", 0.8333, 0.1667, 0.1853], ["Ga", 0.0, 0.5, 0.2284], ["Ga", 0.1667, 0.8333, 0.2284], ["Ga", 0.0, 0.0, 0.2284], ["Ga", 0.1667, 0.3333, 0.2284], ["Ga", 0.3333, 0.6667, 0.2284], ["Ga", 0.3333, 0.1667, 0.2284], ["Ga", 0.5, 0.5, 0.2284], ["Ga", 0.6667, 0.8333, 0.2284], ["Ga", 0.5, 0.0, 0.2284], ["Ga", 0.6667, 0.3333, 0.2284], ["Ga", 0.8333, 0.6667, 0.2284], ["Ga", 0.8333, 0.1667, 0.2284], ["N", 0.1667, 0.6667, 0.2424], ["N", 0.3333, 1.0, 0.2424], ["N", 0.1667, 0.1667, 0.2424], ["N", 0.3333, 0.5, 0.2424], ["N", 0.5, 0.8333, 0.2424], ["N", 0.5, 0.3333, 0.2424], ["N", 0.6667, 0.6667, 0.2424], ["N", 0.8333, 1.0, 0.2424], ["N", 0.6667, 0.1667, 0.2424], ["N", 0.8333, 0.5, 0.2424], ["N", 0.0, 0.8333, 0.2424], ["N", 1.0, 0.3333, 0.2424], ["H", 0.3333, 1.0, 0.2649], ["H", 0.1667, 0.1667, 0.2649], ["H", 0.3333, 0.5, 0.2649], ["H", 0.5, 0.8333, 0.2649], ["H", 0.6667, 0.6667, 0.2649], ["H", 0.6667, 0.1667, 0.2649], ["H", 0.8333, 0.5, 0.2649], ["H", 0.0, 0.8333, 0.2649], ["H", 1.0, 0.3333, 0.2649], ["O", 0.1294, 0.0359, 0.7627], ["O", 0.9577, 0.425, 0.8586], ["Ti", 0.8402, 0.1519, 0.7895], ["O", 0.4541, 0.647, 0.9172], ["Ti", 0.4524, 0.3157, 0.9036], ["O", 0.189, 0.7007, 0.7023], ["O", 0.821, 0.267, 0.8178], ["Ti", 0.8577, 0.9131, 0.8296], ["O", 0.2509, 0.6169, 0.7568], ["O", 0.9542, 0.9106, 0.8604], ["Y", 0.6918, 0.284, 0.854], ["O", 0.9831, 0.3683, 0.7744], ["O", 0.1428, 0.8276, 0.9632], ["O", 0.0706, 0.3902, 0.7119], ["Ti", 0.7059, 0.9464, 0.8894], ["O", 0.8353, 0.9587, 0.7068], ["O", 0.9379, 0.0488, 0.9064], ["O", 0.695, 0.9868, 0.7878], ["O", 0.2937, 0.2312, 0.8167], ["Ti", 0.4863, 0.3359, 0.6778], ["Ti", 0.0788, 0.0636, 0.8811], ["O", 0.4888, 0.0796, 0.8581], ["O", 0.998, 0.6013, 0.8126], ["O", 0.2736, 0.7641, 0.8624], ["Ti", 0.8907, 0.6747, 0.7438], ["O", 0.7552, 0.9741, 0.8517], ["Ti", 0.3735, 0.6852, 0.8809], ["O", 0.7013, 0.7698, 0.8985], ["O", 0.6517, 0.3326, 0.6539], ["Ti", 0.6686, 0.1878, 0.6713], ["O", 0.7157, 0.1058, 0.9046], ["O", 0.672, 0.8098, 0.959], ["O", 0.7812, 0.5737, 0.7769], ["O", 0.5922, 0.2622, 0.7041], ["Ti", 0.1363, 0.4302, 0.7499], ["O", 0.5116, 0.8698, 0.8873], ["O", 0.0463, 0.0302, 0.959], ["Ti", 0.3752, 0.1339, 0.8324], ["O", 0.0662, 0.7512, 0.7587], ["O", 0.403, 0.1703, 0.754], ["Ti", 0.8249, 0.8172, 0.6792], ["O", 0.7712, 0.1854, 0.7073], ["O", 0.2622, 0.8814, 0.9167], ["O", 0.9687, 0.1085, 0.81], ["Ti", 0.9948, 0.1818, 0.9378], ["O", 0.1161, 0.1304, 0.7139], ["Ti", 0.6237, 0.6701, 0.9338], ["O", 0.3355, 0.1405, 0.9627], ["O", 0.3457, 0.6498, 0.6559], ["Ti", 0.1921, 0.5276, 0.6797], ["O", 0.8272, 0.197, 0.6536], ["Ti", 0.7358, 0.3108, 0.7288], ["Y", 0.6115, 0.5808, 0.8633], ["Ti", 0.148, 0.258, 0.8222], ["O", 0.9903, 0.5391, 0.9616], ["O", 0.235, 0.0092, 0.8598], ["O", 0.1468, 0.361, 0.6581], ["Ti", 0.6499, 0.1766, 0.9335], ["O", 0.533, 0.031, 0.657], ["O", 0.5492, 0.0442, 0.9599], ["Ti", 0.9975, 0.4555, 0.8961], ["O", 0.4646, 0.5208, 0.9605], ["O", 0.5142, 0.1944, 0.9144], ["O", 0.3555, 0.199, 0.6573], ["Ti", 0.1653, 0.7026, 0.9368], ["O", 0.2149, 0.1043, 0.9096], ["O", 0.6613, 0.8007, 0.657], ["O", 0.2234, 0.331, 0.7603], ["O", 0.9831, 0.8432, 0.8088], ["Ti", 0.8348, 0.5106, 0.9391], ["O", 0.1547, 0.4248, 0.8196], ["Ti", 0.5168, 0.6695, 0.685], ["O", 0.1225, 0.2182, 0.8608], ["O", 0.7414, 0.4999, 0.841], ["O", 0.2026, 0.5768, 0.9078], ["O", 0.7092, 0.3415, 0.9606], ["O", 0.3193, 0.3729, 0.9115], ["O", 0.8023, 0.3788, 0.9082], ["O", 0.2766, 0.6514, 0.9604], ["Ti", 0.0441, 0.7132, 0.6781], ["O", 0.9605, 0.7844, 0.7057], ["Ti", 0.9636, 0.9938, 0.7391], ["O", 0.8682, 0.6921, 0.6565], ["Ti", 0.1978, 0.0076, 0.9431], ["O", 0.9523, 0.9855, 0.6572], ["O", 0.037, 0.5492, 0.6588], ["Ti", 0.3383, 0.9332, 0.8774], ["O", 0.4301, 0.6026, 0.8568], ["Y", 0.6669, 0.9835, 0.7374], ["O", 0.8519, 0.1633, 0.9597], ["O", 0.9029, 0.1104, 0.7522], ["Ti", 0.4759, 0.0923, 0.7749], ["Ti", 0.2703, 0.2205, 0.7385], ["O", 0.6638, 0.6753, 0.702], ["O", 0.7803, 0.6292, 0.9573], ["Ti", 0.1279, 0.8972, 0.7843], ["Ti", 0.3373, 0.7475, 0.7281], ["O", 0.1578, 0.3317, 0.9602], ["O", 0.6737, 0.1851, 0.7603], ["O", 0.3371, 0.5699, 0.7067], ["O", 0.8448, 0.499, 0.7257], ["O", 0.539, 0.2041, 0.8095], ["O", 0.3072, 0.9854, 0.8009], ["O", 0.8545, 0.8205, 0.7539], ["O", 0.7345, 0.7265, 0.8265], ["O", 0.4332, 0.9199, 0.7502], ["O", 0.5166, 0.8135, 0.7094], ["Ti", 0.9966, 0.4406, 0.8161], ["Ti", 0.306, 0.4903, 0.9358], ["O", 0.9984, 0.6243, 0.9131], ["O", 0.4794, 0.3194, 0.8645], ["O", 0.6059, 0.492, 0.9103], ["O", 0.0147, 0.3153, 0.9123], ["Y", 0.9755, 0.1809, 0.6859], ["Ti", 0.844, 0.6329, 0.8127], ["O", 0.5, 0.496, 0.6589], ["O", 0.3955, 0.3348, 0.7112], ["O", 0.1594, 0.8474, 0.6557]]}, "structure_after_r2scan": {"lattice_angstrom": [[9.567, 5.524, 0.0], [-9.567, 5.524, 0.0], [0.0, 0.0, 45.491]], "sites_fractional": [["Ga", 0.0044, 0.5043, 0.6179], ["Ga", 0.1687, 0.8368, 0.6154], ["Ga", 0.9961, 0.9974, 0.6181], ["Ga", 0.1675, 0.3373, 0.6175], ["Ga", 0.3363, 0.6675, 0.6162], ["Ga", 0.3357, 0.1692, 0.6169], ["Ga", 0.5013, 0.5007, 0.617], ["Ga", 0.6677, 0.8326, 0.6171], ["Ga", 0.5026, 0.0025, 0.6167], ["Ga", 0.6675, 0.3366, 0.6132], ["Ga", 0.8376, 0.6689, 0.6163], ["Ga", 0.8344, 0.1701, 0.6135], ["N", 0.1706, 0.6698, 0.6025], ["N", 0.3365, 0.0032, 0.6029], ["N", 0.1651, 0.167, 0.6045], ["N", 0.3351, 0.4995, 0.6025], ["N", 0.5024, 0.8354, 0.6032], ["N", 0.4996, 0.3358, 0.6015], ["N", 0.6688, 0.6663, 0.6027], ["N", 0.8316, 0.0001, 0.6024], ["N", 0.6662, 0.1682, 0.6009], ["N", 0.8386, 0.5032, 0.6026], ["N", 0.0021, 0.8369, 0.6019], ["N", 0.0031, 0.3389, 0.6022], ["Ga", 0.1671, 0.6668, 0.5598], ["Ga", 0.3341, 0.0007, 0.5598], ["Ga", 0.166, 0.1666, 0.5607], ["Ga", 0.3335, 0.4995, 0.5598], ["Ga", 0.5006, 0.8337, 0.56], ["Ga", 0.4994, 0.3339, 0.5592], ["Ga", 0.6668, 0.6663, 0.5599], ["Ga", 0.833, 0.9993, 0.5597], ["Ga", 0.6661, 0.1663, 0.5588], ["Ga", 0.8351, 0.5011, 0.5596], ["Ga", 0.0001, 0.8342, 0.5596], ["Ga", 0.0011, 0.3351, 0.5596], ["N", 0.0, 0.5, 0.5456], ["N", 0.1667, 0.8333, 0.5456], ["N", 0.0, 0.0, 0.5456], ["N", 0.1667, 0.3333, 0.5456], ["N", 0.3333, 0.6667, 0.5456], ["N", 0.3333, 0.1667, 0.5456], ["N", 0.5, 0.5, 0.5456], ["N", 0.6667, 0.8333, 0.5456], ["N", 0.5, 0.0, 0.5456], ["N", 0.6667, 0.3333, 0.5456], ["N", 0.8333, 0.6667, 0.5456], ["N", 0.8333, 0.1667, 0.5456], ["Ga", 0.0, 0.5, 0.5026], ["Ga", 0.1667, 0.8333, 0.5026], ["Ga", 0.0, 0.0, 0.5026], ["Ga", 0.1667, 0.3333, 0.5026], ["Ga", 0.3333, 0.6667, 0.5026], ["Ga", 0.3333, 0.1667, 0.5026], ["Ga", 0.5, 0.5, 0.5026], ["Ga", 0.6667, 0.8333, 0.5026], ["Ga", 0.5, 0.0, 0.5026], ["Ga", 0.6667, 0.3333, 0.5026], ["Ga", 0.8333, 0.6667, 0.5026], ["Ga", 0.8333, 0.1667, 0.5026], ["N", 0.1667, 0.6667, 0.4885], ["N", 0.3333, 1.0, 0.4885], ["N", 0.1667, 0.1667, 0.4885], ["N", 0.3333, 0.5, 0.4885], ["N", 0.5, 0.8333, 0.4885], ["N", 0.5, 0.3333, 0.4885], ["N", 0.6667, 0.6667, 0.4885], ["N", 0.8333, 1.0, 0.4885], ["N", 0.6667, 0.1667, 0.4885], ["N", 0.8333, 0.5, 0.4885], ["N", 0.0, 0.8333, 0.4885], ["N", 1.0, 0.3333, 0.4885], ["Ga", 0.1667, 0.6667, 0.4455], ["Ga", 0.3333, 1.0, 0.4455], ["Ga", 0.1667, 0.1667, 0.4455], ["Ga", 0.3333, 0.5, 0.4455], ["Ga", 0.5, 0.8333, 0.4455], ["Ga", 0.5, 0.3333, 0.4455], ["Ga", 0.6667, 0.6667, 0.4455], ["Ga", 0.8333, 1.0, 0.4455], ["Ga", 0.6667, 0.1667, 0.4455], ["Ga", 0.8333, 0.5, 0.4455], ["Ga", 0.0, 0.8333, 0.4455], ["Ga", 1.0, 0.3333, 0.4455], ["N", 0.0, 0.5, 0.4314], ["N", 0.1667, 0.8333, 0.4314], ["N", 0.0, 0.0, 0.4314], ["N", 0.1667, 0.3333, 0.4314], ["N", 0.3333, 0.6667, 0.4314], ["N", 0.3333, 0.1667, 0.4314], ["N", 0.5, 0.5, 0.4314], ["N", 0.6667, 0.8333, 0.4314], ["N", 0.5, 0.0, 0.4314], ["N", 0.6667, 0.3333, 0.4314], ["N", 0.8333, 0.6667, 0.4314], ["N", 0.8333, 0.1667, 0.4314], ["Ga", 0.0, 0.5, 0.3884], ["Ga", 0.1667, 0.8333, 0.3884], ["Ga", 0.0, 0.0, 0.3884], ["Ga", 0.1667, 0.3333, 0.3884], ["Ga", 0.3333, 0.6667, 0.3884], ["Ga", 0.3333, 0.1667, 0.3884], ["Ga", 0.5, 0.5, 0.3884], ["Ga", 0.6667, 0.8333, 0.3884], ["Ga", 0.5, 0.0, 0.3884], ["Ga", 0.6667, 0.3333, 0.3884], ["Ga", 0.8333, 0.6667, 0.3884], ["Ga", 0.8333, 0.1667, 0.3884], ["N", 0.1667, 0.6667, 0.3743], ["N", 0.3333, 1.0, 0.3743], ["N", 0.1667, 0.1667, 0.3743], ["N", 0.3333, 0.5, 0.3743], ["N", 0.5, 0.8333, 0.3743], ["N", 0.5, 0.3333, 0.3743], ["N", 0.6667, 0.6667, 0.3743], ["N", 0.8333, 1.0, 0.3743], ["N", 0.6667, 0.1667, 0.3743], ["N", 0.8333, 0.5, 0.3743], ["N", 0.0, 0.8333, 0.3743], ["N", 1.0, 0.3333, 0.3743], ["H", 0.3333, 1.0, 0.3519], ["H", 0.1667, 0.1667, 0.3519], ["H", 0.3333, 0.5, 0.3519], ["H", 0.5, 0.8333, 0.3519], ["H", 0.6667, 0.6667, 0.3519], ["H", 0.6667, 0.1667, 0.3519], ["H", 0.8333, 0.5, 0.3519], ["H", 0.0, 0.8333, 0.3519], ["H", 1.0, 0.3333, 0.3519], ["Ga", 0.9981, 0.4996, 0.0016], ["Ga", 0.1646, 0.8281, 0.0019], ["Ga", 0.001, 0.0006, 0.0013], ["Ga", 0.1644, 0.3311, 0.001], ["Ga", 0.3284, 0.6628, 0.9995], ["Ga", 0.335, 0.1661, 0.0024], ["Ga", 0.4957, 0.4984, 0.0005], ["Ga", 0.6648, 0.829, 0.9983], ["Ga", 0.5025, 0.0005, 0.9995], ["Ga", 0.6696, 0.332, 0.0005], ["Ga", 0.8262, 0.6611, 0.9983], ["Ga", 0.8313, 0.1655, 0.0008], ["N", 0.1653, 0.6647, 0.0153], ["N", 0.3338, 0.9963, 0.0146], ["N", 0.1676, 0.1668, 0.0155], ["N", 0.3297, 0.498, 0.0147], ["N", 0.4985, 0.8301, 0.0126], ["N", 0.5027, 0.3341, 0.0137], ["N", 0.6642, 0.6637, 0.0141], ["N", 0.8313, 0.997, 0.0135], ["N", 0.6672, 0.166, 0.0151], ["N", 0.8317, 0.5008, 0.0148], ["N", 0.9949, 0.829, 0.0132], ["N", 0.9981, 0.3324, 0.0145], ["Ga", 0.1669, 0.6664, 0.0576], ["Ga", 0.3341, 0.9993, 0.0573], ["Ga", 0.1668, 0.1671, 0.0577], ["Ga", 0.3328, 0.5, 0.0572], ["Ga", 0.4999, 0.8328, 0.0562], ["Ga", 0.5011, 0.3342, 0.057], ["Ga", 0.6669, 0.6666, 0.0567], ["Ga", 0.8325, 0.9992, 0.0567], ["Ga", 0.6667, 0.1667, 0.0574], ["Ga", 0.833, 0.5006, 0.0572], ["Ga", 0.9984, 0.832, 0.0567], ["Ga", 0.9998, 0.3333, 0.0572], ["N", 0.0, 0.5, 0.0712], ["N", 0.1667, 0.8333, 0.0712], ["N", 0.0, 0.0, 0.0712], ["N", 0.1667, 0.3333, 0.0712], ["N", 0.3333, 0.6667, 0.0712], ["N", 0.3333, 0.1667, 0.0712], ["N", 0.5, 0.5, 0.0712], ["N", 0.6667, 0.8333, 0.0712], ["N", 0.5, 0.0, 0.0712], ["N", 0.6667, 0.3333, 0.0712], ["N", 0.8333, 0.6667, 0.0712], ["N", 0.8333, 0.1667, 0.0712], ["Ga", 0.0, 0.5, 0.1142], ["Ga", 0.1667, 0.8333, 0.1142], ["Ga", 0.0, 0.0, 0.1142], ["Ga", 0.1667, 0.3333, 0.1142], ["Ga", 0.3333, 0.6667, 0.1142], ["Ga", 0.3333, 0.1667, 0.1142], ["Ga", 0.5, 0.5, 0.1142], ["Ga", 0.6667, 0.8333, 0.1142], ["Ga", 0.5, 0.0, 0.1142], ["Ga", 0.6667, 0.3333, 0.1142], ["Ga", 0.8333, 0.6667, 0.1142], ["Ga", 0.8333, 0.1667, 0.1142], ["N", 0.1667, 0.6667, 0.1283], ["N", 0.3333, 1.0, 0.1283], ["N", 0.1667, 0.1667, 0.1283], ["N", 0.3333, 0.5, 0.1283], ["N", 0.5, 0.8333, 0.1283], ["N", 0.5, 0.3333, 0.1283], ["N", 0.6667, 0.6667, 0.1283], ["N", 0.8333, 1.0, 0.1283], ["N", 0.6667, 0.1667, 0.1283], ["N", 0.8333, 0.5, 0.1283], ["N", 0.0, 0.8333, 0.1283], ["N", 1.0, 0.3333, 0.1283], ["Ga", 0.1667, 0.6667, 0.1713], ["Ga", 0.3333, 1.0, 0.1713], ["Ga", 0.1667, 0.1667, 0.1713], ["Ga", 0.3333, 0.5, 0.1713], ["Ga", 0.5, 0.8333, 0.1713], ["Ga", 0.5, 0.3333, 0.1713], ["Ga", 0.6667, 0.6667, 0.1713], ["Ga", 0.8333, 1.0, 0.1713], ["Ga", 0.6667, 0.1667, 0.1713], ["Ga", 0.8333, 0.5, 0.1713], ["Ga", 0.0, 0.8333, 0.1713], ["Ga", 1.0, 0.3333, 0.1713], ["N", 0.0, 0.5, 0.1853], ["N", 0.1667, 0.8333, 0.1853], ["N", 0.0, 0.0, 0.1853], ["N", 0.1667, 0.3333, 0.1853], ["N", 0.3333, 0.6667, 0.1853], ["N", 0.3333, 0.1667, 0.1853], ["N", 0.5, 0.5, 0.1853], ["N", 0.6667, 0.8333, 0.1853], ["N", 0.5, 0.0, 0.1853], ["N", 0.6667, 0.3333, 0.1853], ["N", 0.8333, 0.6667, 0.1853], ["N", 0.8333, 0.1667, 0.1853], ["Ga", 0.0, 0.5, 0.2284], ["Ga", 0.1667, 0.8333, 0.2284], ["Ga", 0.0, 0.0, 0.2284], ["Ga", 0.1667, 0.3333, 0.2284], ["Ga", 0.3333, 0.6667, 0.2284], ["Ga", 0.3333, 0.1667, 0.2284], ["Ga", 0.5, 0.5, 0.2284], ["Ga", 0.6667, 0.8333, 0.2284], ["Ga", 0.5, 0.0, 0.2284], ["Ga", 0.6667, 0.3333, 0.2284], ["Ga", 0.8333, 0.6667, 0.2284], ["Ga", 0.8333, 0.1667, 0.2284], ["N", 0.1667, 0.6667, 0.2424], ["N", 0.3333, 1.0, 0.2424], ["N", 0.1667, 0.1667, 0.2424], ["N", 0.3333, 0.5, 0.2424], ["N", 0.5, 0.8333, 0.2424], ["N", 0.5, 0.3333, 0.2424], ["N", 0.6667, 0.6667, 0.2424], ["N", 0.8333, 1.0, 0.2424], ["N", 0.6667, 0.1667, 0.2424], ["N", 0.8333, 0.5, 0.2424], ["N", 0.0, 0.8333, 0.2424], ["N", 1.0, 0.3333, 0.2424], ["H", 0.3333, 1.0, 0.2649], ["H", 0.1667, 0.1667, 0.2649], ["H", 0.3333, 0.5, 0.2649], ["H", 0.5, 0.8333, 0.2649], ["H", 0.6667, 0.6667, 0.2649], ["H", 0.6667, 0.1667, 0.2649], ["H", 0.8333, 0.5, 0.2649], ["H", 0.0, 0.8333, 0.2649], ["H", 1.0, 0.3333, 0.2649], ["O", 0.1395, 0.0318, 0.7627], ["O", 0.96, 0.409, 0.8587], ["Ti", 0.8501, 0.1339, 0.7898], ["O", 0.4592, 0.6198, 0.9161], ["Ti", 0.4672, 0.3017, 0.9041], ["O", 0.1929, 0.6928, 0.702], ["O", 0.8341, 0.2521, 0.8174], ["Ti", 0.8743, 0.8942, 0.8314], ["O", 0.265, 0.6133, 0.7558], ["O", 0.9626, 0.8763, 0.8633], ["Y", 0.7036, 0.2712, 0.8526], ["O", 0.0002, 0.3623, 0.7749], ["O", 0.1614, 0.8287, 0.9607], ["O", 0.0715, 0.3835, 0.7119], ["Ti", 0.7132, 0.927, 0.8905], ["O", 0.8374, 0.9476, 0.7077], ["O", 0.9252, 0.0223, 0.9101], ["O", 0.6964, 0.9779, 0.7867], ["O", 0.2929, 0.2053, 0.8185], ["Ti", 0.4923, 0.3308, 0.6771], ["Ti", 0.0582, 0.0292, 0.8852], ["O", 0.5123, 0.0624, 0.8569], ["O", 0.0129, 0.5866, 0.8127], ["O", 0.2917, 0.7336, 0.8573], ["Ti", 0.9088, 0.6695, 0.7442], ["O", 0.7801, 0.9631, 0.8536], ["Ti", 0.3772, 0.6533, 0.8794], ["O", 0.7095, 0.7506, 0.8995], ["O", 0.6578, 0.3297, 0.6536], ["Ti", 0.6728, 0.1833, 0.6711], ["O", 0.7119, 0.0799, 0.9063], ["O", 0.6709, 0.7977, 0.9587], ["O", 0.8003, 0.5666, 0.7774], ["O", 0.602, 0.2623, 0.7038], ["Ti", 0.1475, 0.4258, 0.7491], ["O", 0.5225, 0.8396, 0.8837], ["O", 0.0379, 0.0269, 0.9609], ["Ti", 0.3881, 0.1194, 0.8345], ["O", 0.088, 0.75, 0.758], ["O", 0.4147, 0.1757, 0.7549], ["Ti", 0.8219, 0.8059, 0.6794], ["O", 0.774, 0.176, 0.7068], ["O", 0.2974, 0.8346, 0.9127], ["O", 0.9745, 0.0841, 0.8099], ["Ti", 0.9881, 0.1731, 0.9393], ["O", 0.1189, 0.1188, 0.7135], ["Ti", 0.6325, 0.6553, 0.9347], ["O", 0.3319, 0.1463, 0.9624], ["O", 0.3466, 0.6449, 0.656], ["Ti", 0.1933, 0.517, 0.6799], ["O", 0.8298, 0.1913, 0.6535], ["Ti", 0.7452, 0.3065, 0.7285], ["Y", 0.6262, 0.5664, 0.8635], ["Ti", 0.1488, 0.2303, 0.8254], ["O", 0.9926, 0.5266, 0.9618], ["O", 0.2588, 0.9781, 0.8582], ["O", 0.1449, 0.352, 0.6578], ["Ti", 0.6569, 0.1618, 0.9348], ["O", 0.5343, 0.0279, 0.657], ["O", 0.5495, 0.0315, 0.9607], ["Ti", 0.0006, 0.4385, 0.8961], ["O", 0.471, 0.5043, 0.9605], ["O", 0.5195, 0.1772, 0.9152], ["O", 0.3625, 0.1925, 0.6568], ["Ti", 0.1836, 0.6883, 0.9344], ["O", 0.1982, 0.0447, 0.9093], ["O", 0.6621, 0.7943, 0.6572], ["O", 0.2352, 0.3277, 0.7586], ["O", 0.9997, 0.8316, 0.8099], ["Ti", 0.8421, 0.4985, 0.9391], ["O", 0.1606, 0.3993, 0.8219], ["Ti", 0.5124, 0.656, 0.6849], ["O", 0.1151, 0.1841, 0.8635], ["O", 0.7556, 0.4888, 0.8412], ["O", 0.2065, 0.547, 0.9073], ["O", 0.7093, 0.3343, 0.9606], ["O", 0.3208, 0.3379, 0.9137], ["O", 0.8095, 0.3607, 0.9094], ["O", 0.2854, 0.6346, 0.96], ["Ti", 0.0477, 0.7045, 0.6782], ["O", 0.9627, 0.7715, 0.7059], ["Ti", 0.9708, 0.9862, 0.7394], ["O", 0.8684, 0.6867, 0.6564], ["Ti", 0.1844, 0.0027, 0.947], ["O", 0.9512, 0.9798, 0.6574], ["O", 0.0355, 0.5415, 0.6585], ["Ti", 0.3635, 0.9034, 0.8739], ["O", 0.4326, 0.5638, 0.857], ["Y", 0.6701, 0.9773, 0.7369], ["O", 0.8451, 0.1656, 0.96], ["O", 0.9089, 0.1038, 0.7517], ["Ti", 0.4872, 0.095, 0.7751], ["Ti", 0.2769, 0.2133, 0.738], ["O", 0.6643, 0.6659, 0.7014], ["O", 0.7875, 0.6223, 0.957], ["Ti", 0.1422, 0.8943, 0.784], ["Ti", 0.3403, 0.752, 0.729], ["O", 0.1527, 0.3213, 0.9602], ["O", 0.682, 0.1821, 0.7597], ["O", 0.3383, 0.5452, 0.7044], ["O", 0.8599, 0.4939, 0.7257], ["O", 0.5518, 0.1986, 0.81], ["O", 0.3207, 0.9795, 0.7999], ["O", 0.8702, 0.8127, 0.7547], ["O", 0.7467, 0.7135, 0.8266], ["O", 0.4384, 0.9233, 0.7491], ["O", 0.5117, 0.7994, 0.7106], ["Ti", 0.0097, 0.4241, 0.8162], ["Ti", 0.3135, 0.4689, 0.9355], ["O", 0.0082, 0.6079, 0.9122], ["O", 0.4899, 0.2984, 0.8645], ["O", 0.6181, 0.4766, 0.9103], ["O", 0.0131, 0.2899, 0.9107], ["Y", 0.9763, 0.1709, 0.6863], ["Ti", 0.8633, 0.6214, 0.8132], ["O", 0.5023, 0.4895, 0.6582], ["O", 0.3991, 0.3252, 0.7102], ["O", 0.1604, 0.8407, 0.6558]]}, "definitions": "The barrier for holes is the channel's valence edge less the insulator's, and that for electrons is the insulator's conduction edge less the channel's. By our own rule, the glass's valence edge passes over one filled level for every 20 anions, which in oxides usually puts it 0.2 to 0.7 eV under the highest, and with nitrogen can put it further. Its conduction edge passes over up to as many empty levels that are spread over fewer than ten atoms.", "run_times": ["r²SCAN and HSE06 on the channel's crystal (4 atoms): 11 s on 16 vCPUs (Intel Xeon).", "melt, quench and vibrations of the glass with PET-MAD, 6 runs (106 atoms): 1,101 to 1,842 s each on 4 vCPUs (AMD EPYC, Intel Xeon).", "r²SCAN relaxation of the glass in the DFT code, 6 runs (106 atoms): 194 to 820 s each on 16 vCPUs (Intel Xeon).", "levels of the glass in the DFT code, once with HSE06 and twice with dielectric-dependent PBE0, 6 runs (106 atoms): 251 to 844 s each on 16 vCPUs (AMD EPYC, Intel Xeon).", "melt and quench of the insulator on the channel with PET-MAD, 10 runs (286 atoms): 1,001 to 1,907 s each on 16 vCPUs (AMD EPYC).", "r²SCAN relaxation of the stack in the DFT code, 10 runs (376 atoms): 337 to 769 s each on 16 vCPUs (AMD EPYC, Intel Xeon)."]}